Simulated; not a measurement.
{"formula": "SrMn(SeO3)2", "space_group": "P2_1/c", "property": "band gap", "method": {"name": "HSE06, without phonons or spin–orbit coupling", "program": "dft", "known_error": "We have no test on such salts of divalent manganese, and in our tests on ten ionic halides without moments, to which it gave 4 to 6 eV, HSE06 was 1.1 to 2.6 eV narrower than the measured band gap."}, "notes": ["Whether the gap is direct is judged in the zone of the magnetic cell, which is twice as large as the crystal's primitive cell and folds its bands.", "Excitations within a partly filled d shell can absorb light far below this gap.", "The remaining notes are on the crystal's structure and ground state.", "r²SCAN+U can choose the wrong magnetic order, or give one to a crystal that really has none."], "structure": {"cell": {"a": 4.467, "b": 14.817, "c": 10.333, "beta": 111.58}, "sites": [["Sr", "4e", 0.2054, 0.1167, 0.4621], ["Mn", "4e", 0.0169, 0.1549, 0.7841], ["Se", "4e", 0.1414, 0.6981, 0.4288], ["Se", "4e", 0.4519, -0.0014, 0.2226], ["O", "4e", 0.0742, 0.5114, 0.7246], ["O", "4e", 0.0962, 0.2012, 0.243], ["O", "4e", 0.1273, 0.1998, 0.9893], ["O", "4e", 0.2318, 0.6885, 0.9391], ["O", "4e", 0.3452, 0.5328, 0.1108], ["O", "4e", 0.4608, 0.1157, 0.7623]], "relaxed_in": "r²SCAN+U (U = 1.7 eV on Mn)", "starting_structure": "a measured one from the Crystallography Open Database"}, "values": {"band_gap_eV": 4.89, "gap_type": "direct", "least_direct_gap_eV": 4.89, "sizes_of_the_largest_moments_within_atomic_spheres_μB": {"Mn": 4.2}}, "ground_state": {"method": "r²SCAN+U", "program": "dft", "energy_above_hull_meV_per_atom": 0, "band_gap_eV": 3.89, "magnetic_order": "antiferromagnetic"}, "run_times": {"this_property": ["HSE06 single point with band energies (80 atoms, 4 k-points, bands at 2 k-points, spin-polarised): 2.6 min on 32 vCPUs (AMD EPYC)."]}}